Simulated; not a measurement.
{"formula": "KNaHgBr4", "space_group": "P2_1/m", "property": "orbital make-up of the electronic states", "method": {"name": "r²SCAN+rVV10, with Löwdin's projections of the states", "program": "our DFT code", "known_error": "In our tests on 61 crystals, our DFT code and VASP agreed within 0.05 eV on a centre and 1 point on a share nine times in ten, but another choice of orbitals often changes a share by 10 to 60% of itself, and typically moves a centre by 0.1 eV, or by 0.3 for an early metal's d and 0.7 for a metal's p."}, "notes": ["Our DFT code projects the states on free atoms' orbitals, made orthogonal by Löwdin's method, and our own script averages over energy, so counts and shares are approximate.", "A shell's centre is the mean energy of the middle 80% of its filled states, over all its element's atoms, and its marks are the means around their 10% and 90% points. Its count includes its share of the bonds, so a formally empty shell has one too.", "Energies are from the valence-band top, and states are counted down to −17 eV. A shell may have gaps between its marks, so its centre is a mean and needn't be a level. Weight in a distant band can pull a mark far out, and the centre too.", "The shares of the highest filled and the lowest empty state are means over any states that are degenerate with them. Those within 0.3 eV can differ, since a flatter band nearby can outweigh that state.", "These states are calculated without spin–orbit coupling, which would split Br 4p and Hg 5d.", "The remaining notes are on the crystal's structure and ground state.", "The gap of a halide in r²SCAN+rVV10 is typically 25 to 35% too narrow, by our tests."], "caution": "Some of these results are doubtful; see the notes after them.", "values": {"filled_shells": {"K 3p": {"electrons_per_atom": 6.0, "centre_eV": -12.26, "lower_mark_eV": -12.3, "upper_mark_eV": -12.2}, "Hg 5d": {"electrons_per_atom": 10.0, "centre_eV": -5.62, "lower_mark_eV": -5.8, "upper_mark_eV": -4.2}, "Br 4p": {"electrons_per_atom": 5.6, "centre_eV": -1.26, "lower_mark_eV": -3.1, "upper_mark_eV": -0.5}}, "shares_within_0.3_eV_of_the_valence_band_top_percent": {"Br 4p": 93, "Hg 5d": 6, "the rest": 1}, "shares_within_0.3_eV_of_the_conduction_band_bottom_percent": {"Br 4p": 33, "the rest": 66}, "shares_of_the_highest_filled_state_percent": {"Br 4p": 95, "Hg 5d": 5, "the rest": 1}, "shares_of_the_lowest_empty_state_percent": {"Br 4p": 29, "the rest": 71}}, "structure": {"cell": {"a": 7.178, "b": 7.431, "c": 8.65, "beta": 105.71}, "sites": [["K", "2e", 0.2074, 0.25, 0.0449], ["Na", "2e", 0.2216, 0.25, 0.5615], ["Hg", "2e", 0.7575, 0.25, 0.6674], ["Br", "2e", 0.5152, 0.25, 0.3854], ["Br", "2e", 0.5665, 0.25, 0.8851], ["Br", "4f", 0.0215, 0.5112, 0.7287]], "relaxed_in": "r²SCAN+rVV10", "starting_structure": "a calculated one from the Alexandria database"}, "ground_state": {"method": "r²SCAN+rVV10", "program": "our DFT code", "energy_above_hull_meV_per_atom": 57, "magnetic_order": "none"}, "notes_on_the_results": {"notes": ["The highest energy at which K 3p holds most of the states is −12.17 eV, and the next band begins 6.35 eV above that.", "The rest of the states lies in shells that aren't named, such as most elements' outer s, or in no orbital, as between the atoms. At the conduction-band bottom it is so large that the named shells are a poor description. Most metals' empty p shells aren't projected on, so their neighbours' counts and shares take in part of that weight."]}, "run_times": {"this_property": ["Our DFT code, r²SCAN+rVV10 single point with density of states (14 atoms, 48 k-points, 448-point k-mesh for the density of states): 40 s on 16 vCPUs (Intel Xeon)."]}}